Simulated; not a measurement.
{"molecule": "RuH(CO)3", "what": "The cross section and rate for the ionisation of tricarbonylhydridoruthenium by electrons, with its polarisability, in the gas", "formula": "C3HO3Ru", "ligands": {"CO": "carbonyl"}, "about": "Each species is calculated as one molecule in vacuum, in its lowest form found. Molecules are chosen to fill series, and some have never been made.", "series": ["The ions of MH(CO)3, in the gas", "The ions of Ru(CO)3X, in the gas", "The ions of RuHₙ(CO)3, in the gas", "The ions of RuH(CO)ₙ, in the gas"], "method": {"structure": "The lowest form found of the neutral, a doublet, from starts that the learned potential OrbMol-v2 proposed. It was relaxed in ωB97X-D3(BJ), in PySCF.", "cross_section": "The binary-encounter-Bethe (BEB) model of Kim and Rudd (Phys. Rev. A 50, 3954), a formula with no fitted constant, on the binding and kinetic energies of Hartree–Fock orbitals from PySCF 2.15.1. Those are in def2-TZVP. The level with the largest share (100%) of the orbital that ωB97X-D3(BJ)'s ion lacks is moved to ωB97M-V's vertical ionisation energy, as is any that lies above that, and the others keep Hartree–Fock's energies, which are often too deep. The rates depend strongly on those levels, so they're rougher than the peak. It's the total over all the ions that a collision gives, but leaves out excitation followed by autoionisation. Orbitals of like energies are listed together. Atoms beyond Ne have that basis uncontracted, and SBKJC core potentials, after Huo and Kim (Chem. Phys. Lett. 319, 576). Ionisation from those cores is left out.", "on_G₀W₀'s_levels": "The same sum, on ωB97X-D3(BJ)'s orbitals in that basis, with their binding energies from PySCF's G₀W₀ (density-fitted, by analytic continuation), and with no level moved. Each estimates a band of the photoelectron spectrum, without spin–orbit coupling, though beyond about 20 eV a real band often breaks up into satellites. Levels that DFT puts deeper than 40 eV only keep DFT's energies, and are marked so. A level's make-up is Löwdin's, in the free atoms' orbitals. Each spin has levels of its own, which only roughly stand for the ion's multiplets.", "dipole_and_polarisability": "ωB97M-V without its VV10 term, in PySCF, with all electrons in x2c-TZVPPall and diffuse functions. The polarisability is the electronic part alone, from the dipole in small static fields."}, "checks_against_measurements": ["On 1 measured peak cross section of a transition metal's compound, BEB on Hartree–Fock's levels is off by 0.30 Å² (2.0%), but that is too few to judge. BEB on G₀W₀'s levels is off by 9.7%.", "The rates, and the cross sections away from the peak, aren't checked.", "On 23 measured first photoelectron bands of transition metals' compounds (mostly closed shells), G₀W₀ is off by a mean of 0.25 eV (2.6%) and at most 0.7 eV, which passes the limit of 5% that was set beforehand. Their deeper levels aren't checked.", "On 16 measured polarisabilities (of hydrides, halides, three metallocenes and OsO4), ωB97M-V is off by a mean of 0.31 Å³ (3.6%), which passes the limit of 6% that was set beforehand, as do its trends. It had no case like this one, so this counts as unchecked."], "vertical_ionisation_energy_eV": {"ωB97M-V": 8.87, "PBE0-D3(BJ)": 9.03, "r²SCAN-D4": 9.21, "B2GP-PLYP-D3(BJ)": 9.12, "CCSD(T)": 8.92}, "Hartree–Fock_orbitals_[binding_eV,kinetic_eV,electrons]": [[10.4, 35.9, 1], [10.5, 63.2, 1, "moved to the ionisation energy"], [10.6, 59.6, 2], [11.0, 25.3, 1], [11.2, 63.7, 2], [11.4, 60.8, 1], [11.5, 49.3, 1], [16.6, 50.9, 2], [17.8, 52.8, 11], [18.0, 50.8, 3], [19.0, 50.1, 2], [22.3, 69.0, 6], [41.5, 78.0, 6], [58.0, 60.6, 1], [59.4, 59.3, 2], [61.0, 59.5, 3], [87.3, 37.1, 2], [310.0, 436.2, 6], [562.4, 794.4, 6]], "BEB_cross_section_Å²": {"10 eV": 0.0621, "12 eV": 0.52, "15 eV": 1.66, "20 eV": 3.67, "30 eV": 7.71, "50 eV": 11.5, "70 eV": 12.7, "100 eV": 12.9, "200 eV": 11.0, "500 eV": 6.87, "1000 eV": 4.27}, "its_peak": {"eV": 90, "Å²": 13.0}, "BEB_rate_coefficient_for_Maxwellian_electrons_m³_per_s": {"kT = 2 eV": {"value": 2.8e-16, "with_the_methods'_highest_and_lowest_ionisation_energies": [2.6e-16, 2.8e-16]}, "kT = 3 eV": {"value": 2.2e-15, "with_the_methods'_highest_and_lowest_ionisation_energies": [2.1e-15, 2.2e-15]}, "kT = 5 eV": {"value": 1.4e-14, "with_the_methods'_highest_and_lowest_ionisation_energies": [1.4e-14, 1.4e-14]}, "kT = 10 eV": {"value": 7.8e-14, "with_the_methods'_highest_and_lowest_ionisation_energies": [7.7e-14, 7.8e-14]}}, "on_G₀W₀'s_levels": {"G₀W₀_levels_[binding_eV,kinetic_eV,electrons,make-up]": [[8.8, 62.6, 1, "88% Ru 4d"], [9.1, 52.9, 1, "69% Ru 4d"], [9.3, 62.8, 2, "86% Ru 4d"], [9.6, 61.0, 2, "77% Ru 4d"], [9.9, 60.6, 1, "72% Ru 4d"], [10.4, 30.0, 1, "58% H 1s"], [10.5, 35.3, 1, "49% H 1s, 23% Ru 4d"], [14.5, 52.2, 2, "42% C 2s, 30% C 2p"], [15.6, 51.8, 1, "23% O 2p, 22% C 2p"], [15.7, 52.6, 1, "24% Ru 4d, 24% O 2p"], [16.2, 54.1, 8, "68% O 2p, 29% C 2p"], [16.5, 53.2, 6, "53% O 2p, 28% C 2p"], [19.3, 67.9, 6, "48% O 2p, 21% C 2s"], [35.2, 79.1, 6, "57% O 2s"], [52.8, 60.1, 3, "98% Ru 4p", "DFT's"], [53.7, 60.0, 3, "98% Ru 4p", "DFT's"], [76.7, 37.4, 2, "94% Ru 4s", "DFT's"], [283.3, 435.4, 6, "99% C 1s", "DFT's"], [525.6, 793.7, 6, "100% O 1s", "DFT's"]], "BEB_cross_section_Å²": {"10 eV": 0.233, "12 eV": 1.15, "15 eV": 2.51, "20 eV": 5.35, "30 eV": 10.0, "50 eV": 14.1, "70 eV": 15.3, "100 eV": 15.4, "200 eV": 12.9, "500 eV": 7.93, "1000 eV": 4.9}, "its_peak": {"eV": 85, "Å²": 15.5}, "BEB_rate_coefficient_for_Maxwellian_electrons_m³_per_s": {"kT = 2 eV": 5.2e-16, "kT = 3 eV": 3.6e-15, "kT = 5 eV": 2.1e-14, "kT = 10 eV": 1e-13}, "agreement": "Its first level, at 8.84 eV, is within 1% of ωB97M-V's vertical ionisation energy without its spin–orbit shift. Its peak is 20% above that on Hartree–Fock's levels, and its rate at kT = 3 eV is 64% above theirs."}, "in_ωB97M-V": {"dipole_moment_D": 0.69, "mean_polarisability_Å³": 12.6}, "atoms_in_ωB97X-D3(BJ)_Å": "Ru 0.000 0.000 0.000; H -0.768 0.230 -1.452; C 1.257 -0.975 -1.124; O 1.948 -1.528 -1.832; C -1.505 1.049 0.656; O -2.404 1.661 0.973; C 0.902 -0.268 1.710; O 1.426 -0.423 2.708", "run_times": ["ωB97X-D3(BJ) relaxations of a neutral species, with its vibrations, and its single points in four functionals and with spin–orbit coupling, and its ions at that structure, its Hartree–Fock orbitals and its dipole in small fields, in PySCF (8 atoms): 1,650 s on 8 vCPUs (AMD EPYC).", "ωB97X-D3(BJ) single points of a neutral and its cation, with the neutral's Hartree–Fock orbitals and G0W0 levels, in PySCF (8 atoms): 116 s on 4 vCPUs (Intel Xeon)."]}